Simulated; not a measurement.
{"formula": "NaFe(SO4)F", "space_group": "C2/c", "property": "orbital make-up of the electronic states", "method": {"name": "r²SCAN+U (U = 2.5 eV on Fe), with Löwdin's projections of the states", "program": "our DFT code", "known_error": "In our tests on eleven compounds of Cr to Ni, VASP's U, which acts on other orbitals than our DFT code's, gave the d states 1 to 9 points more of the valence edge, in one made the lowest empty state another band's, and moved the d states' centre up by up to 0.4 eV and the anion's p down by up to 0.6 in the five where those were compared, while another choice of orbitals often changes a share by 10 to 60% of itself."}, "notes": ["Our DFT code projects the states on free atoms' orbitals, made orthogonal by Löwdin's method, and our own script averages over energy, so counts and shares are approximate.", "A shell's centre is the mean energy of the middle 80% of its filled states, over all its element's atoms, and its marks are the means around their 10% and 90% points. Its count includes its share of the bonds, so a formally empty shell has one too.", "What a shell has below the lowest energy that is counted, as in the 2s bands of N, O and F, is left out, so its count can be short.", "Energies are from the valence-band top, and states are counted down to −12 eV. A shell may have gaps between its marks, so its centre is a mean and needn't be a level. Weight in a distant band can pull a mark far out, and the centre too.", "The U lowers the filled states of the shell that it acts on and raises the empty ones, so these figures depend on its size.", "The shares of the highest filled and the lowest empty state are means over any states that are degenerate with them. Those within 0.3 eV can differ, since a flatter band nearby can outweigh that state.", "The rest of the states lies in shells that aren't named, such as most elements' outer s, or in no orbital, as between the atoms. Most metals' empty p shells aren't projected on, so their neighbours' counts and shares take in part of that weight.", "The remaining notes are on the crystal's structure and ground state.", "In our tests on oxides, the gap in r²SCAN with a U missed measured ones by 0.5 eV on average, and was about as often too wide as too narrow.", "r²SCAN+U can choose the wrong magnetic order, or give one to a crystal that really has none."], "caution": "The crystal's structure or ground state is in some doubt; see the notes after the results.", "structure": {"cell": {"a": 6.648, "b": 8.714, "c": 7.199, "beta": 113.34}, "sites": [["Na", "4e", 0, 0.3389, 0.25], ["Fe", "4a", 0, 0, 0], ["S", "4e", 0, 0.6814, 0.25], ["O", "8f", 0.1107, 0.2208, 0.6495], ["O", "8f", 0.1615, 0.419, 0.9031], ["F", "4e", 0, 0.0881, 0.25]], "relaxed_in": "r²SCAN+U (U = 2.5 eV on Fe)", "starting_structure": "a calculated one from the Materials Project"}, "values": {"filled_shells": {"Fe 3d": {"electrons_per_atom": 6.2, "centre_eV": -3.15, "lower_mark_eV": -6.5, "upper_mark_eV": -0.3}, "S 3p": {"electrons_per_atom": 1.2, "centre_eV": -7.94, "lower_mark_eV": -8.5, "upper_mark_eV": -5.2}, "O 2p": {"electrons_per_atom": 5.0, "centre_eV": -4.65, "lower_mark_eV": -8.6, "upper_mark_eV": -2.1}, "F 2p": {"electrons_per_atom": 5.7, "centre_eV": -5.34, "lower_mark_eV": -7.0, "upper_mark_eV": -3.3}}, "shares_within_0.3_eV_of_the_valence_band_top_percent": {"Fe 3d": 91, "O 2p": 8, "the rest": 1}, "shares_within_0.3_eV_of_the_conduction_band_bottom_percent": {"Fe 3d": 95, "F 2p": 2, "O 2p": 1, "the rest": 2}, "shares_of_the_highest_filled_state_percent": {"Fe 3d": 89, "O 2p": 9, "F 2p": 1, "the rest": 1}, "shares_of_the_lowest_empty_state_percent": {"Fe 3d": 94, "F 2p": 2, "S 3p": 1, "O 2p": 1, "the rest": 3}}, "ground_state": {"method": "r²SCAN+U", "program": "our DFT code", "energy_above_hull_meV_per_atom": 0, "magnetic_order": "antiferromagnetic"}, "notes_on_the_results": {"notes": ["The remaining notes are on the crystal's structure and ground state.", "The electrons with a U may settle in several states, and this is the lowest that a search found in this cell."]}, "run_times": {"this_property": ["Our DFT code, r²SCAN+U single point with density of states (32 atoms, 48 k-points, 567-point k-mesh for the density of states, spin-polarised): 1.9 min on 16 vCPUs (AMD EPYC)."]}}